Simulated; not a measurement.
{"formula": "NaCl", "space_group": "Fm-3m", "property": "the optical frequencies, with the atoms that move in each", "method": {"name": "lattice dynamics at Γ, starting from the crystal as relaxed in PBE", "program": "our DFT code", "run_in": "PBE", "as_run": ["Our DFT code calculated the vibrations at Γ by perturbation theory in PBE, for the relaxed crystal."], "in_general": "The harmonic frequencies at the zone centre of the primitive cell are calculated in the ground state's own method and magnetic order, for a metal or an insulator. They leave out the longitudinal shift, anharmonicity and the rest of the zone, so they can't show that a crystal is stable. Against 15 or more crystals' measurements, r²SCAN's and HSE06's highest frequency was typically 2 or 3% off, more if soft. Our DFT code gives the force constants, or VASP the forces on displaced atoms, from which our own scripts take them. The scripts impose the crystal's symmetry and the acoustic sum rule, and find the modes."}, "notes": ["Our DFT code calculated the vibrations at Γ by perturbation theory in PBE, for the relaxed crystal."], "values": {"lowest_optical_vibration_at_Γ_in_cm⁻¹": 151, "highest_vibration_at_Γ_without_the_longitudinal_shift_in_cm⁻¹": 151}, "structure": {"cell": {"a": 5.696}, "sites": [["Na", "4a", 0, 0, 0], ["Cl", "4b", 0.5, 0.5, 0.5]], "relaxed_in": "PBE", "starting_structure": "a measured one from the Crystallography Open Database"}, "notes_on_the_results": {"notes": ["Optical vibrations at Γ in cm⁻¹: 151 (×3). Its kinetic energy is 61% Na and 39% Cl. In a polar crystal these are the transverse frequencies.", "Each element's frequency in cm⁻¹, if one of its atoms moved in every primitive cell, all in step, with the other atoms held, as a root mean square over sites and directions: Na 118 and Cl 95. The root mean square of all the frequencies at Γ, with the three acoustic ones as zero, is 107 cm⁻¹."]}, "run_times": {"this_calculation": ["Our DFT code, PBE DFPT Γ-point phonons with their ground state (2 atoms, 6×6×6 k-mesh): 4 s on 4 vCPUs (Intel Xeon)."]}}